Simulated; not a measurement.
{"formula": "BaMgRuGa2", "space_group": "P4/mmm", "property": "Mössbauer parameters", "of": {"nucleus": "99Ru"}, "method": {"name": "r²SCAN", "program": "dft", "known_error": "In our tests its isomer shifts missed 11 measured ones by 0.06 mm/s on average, of a range of 1.9."}, "notes": ["The parameters are for atoms at rest. Velocities are for the γ ray of 89.4 keV. The coupling is eQVzz, for the excited level's tabulated quadrupole moment Q of +231 mb (Stone, IAEA, INDC(NDS)-0833, 2021).", "The isomer shift is against Ru metal, from the density at the nucleus by a straight line that is fitted to the measured shifts of 11 sites. Four of those are complex ions, which we calculated in salts of our own choice. We haven't compared this nucleus's calculated couplings with measured ones."], "caution": "Some of these results are doubtful; see the notes after them.", "structure": {"cell": {"a": 4.864, "c": 5.029}, "sites": [["Ba", "1a", 0, 0, 0], ["Mg", "1c", 0.5, 0.5, 0], ["Ru", "1d", 0.5, 0.5, 0.5], ["Ga", "2e", 0, 0.5, 0.5]], "relaxed_in": "r²SCAN", "starting_structure": "a calculated one from the Open Quantum Materials Database"}, "values": {"sites": {"Ru": {"isomer_shift_mm_per_s": -0.27, "quadrupole_coupling_mm_per_s": 0.14, "Vzz_1e21_V_per_m2": 1.82, "asymmetry": 0, "Vzz_axis": "along c (towards a neighbouring Mg)"}}}, "ground_state": {"method": "r²SCAN", "program": "dft", "energy_above_hull_meV_per_atom": 0, "magnetic_order": "none"}, "notes_on_the_results": {"notes": ["At Ru, a coarser mesh of k-points changes the quadrupole coupling by 0.01 mm/s.", "By Löwdin's projections, Ru's d orbitals hold 7.71 electrons, and dxy + dx²−y² − (dxz + dyz)/2 − dz² is −0.36, with z along the axis of Vzz. These counts move charge from anions to cations, so they compare only between sites with like neighbours, and to about 0.03 electron. A positive imbalance makes Vzz more positive, but uneven p orbitals, which aren't counted, often outweigh it."]}, "run_times": {"this_property": ["r²SCAN single point with electric field gradients, 2 runs (5 atoms): 21 s (1,568 k-points) and 33 s (3,168 k-points) on 4 vCPUs (AMD EPYC).", "r²SCAN single point (5 atoms, 686 k-points): 13 s on 4 vCPUs (AMD EPYC).", "Together these used 4.5 vCPU-minutes."]}}